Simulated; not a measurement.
{"formula": "Al(OH)2Br·2H2O", "space_group": "C2/c", "property": "lattice thermal conductivity", "of": {"temperature_K": 600}, "method": {"name": "the phonons' Boltzmann equation with three-phonon, four-phonon and isotope scattering, and wave-like tunnelling between branches, on forces from r²SCAN+rVV10", "program": "The DFT code, phono3py 4.13 and FourPhonon 1.3, with our own scripts for the force constants", "known_error": "In our tests near 300 K, some in PBEsol, crystals that were too anharmonic for this method or had imaginary modes came out at 0.3 to 4 times the measured value."}, "notes": ["An element's sites are numbered in the order in which the structure lists them.", "Wavevectors q are in the reciprocal axes of the conventional cell.", "The remaining notes are on the crystal's structure and ground state.", "The gap in r²SCAN+rVV10 is typically 20 to 30% too narrow, by our tests."], "caution": "Some of these results are doubtful; see the notes after them.", "values": {"conductivity_W_per_m_K": null}, "structure": {"cell": {"a": 9.068, "b": 13.168, "c": 5.142, "beta": 122.93}, "sites": [["Al", "4e", 0, 0.0502, 0.25], ["O", "8f", 0.1312, 0.0403, 0.6764], ["O", "8f", 0.1448, 0.1639, 0.2708], ["H", "8f", 0.0902, 0.2162, 0.1094], ["H", "8f", 0.2386, 0.0741, 0.8271], ["H", "8f", 0.2576, 0.1493, 0.2962], ["Br", "4e", 0, 0.6553, 0.25]], "relaxed_in": "r²SCAN+rVV10", "starting_structure": "a measured one from the Crystallography Open Database"}, "ground_state": {"method": "r²SCAN+rVV10", "program": "dft", "energy_above_hull_meV_per_atom": 3, "magnetic_order": "none"}, "notes_on_the_results": {"notes": ["The conductivity isn't settled, since the calculation gives its phonons a mean width of 92.4% of their frequencies, counting none as over 100%, which is too wide for the method, whose limit is 8%. That width may be the method's error, since the crystal has stiff bonds, with phonons up to 3753 cm⁻¹, and where such bonds swing, as in a molecular ion, this method can overstate four-phonon scattering. Without four-phonon scattering, whose calculated rates are unsure once they are so high, the mean width would be 6.9%. The fitted force constants give no imaginary phonon.", "Much of the heat would pass by tunnelling between modes, which this method overestimates in a crystal of weakly bound layers, chains or molecules. The solution itself came to 2.41 W/(m K), as a mean over directions. That and the figures below may be far off, and count as no values. In our tests, crystals that were too anharmonic mostly came out at 0.4 to 0.9 times their measured conductivities, but CuI at 4 times. The force constants were fitted to the forces in 70 randomly displaced supercells, with Born charges found by perturbation theory with r²SCAN.", "By direction, the solution came to 3.18 W/(m K) along a, 1.89 along b and 1.59 along c, and its principal values are 1.58, 1.89 and 3.75. The lowest lies 2° from c. The lowest isn't settled, since much of it is tunnelling between modes, which this method overestimates across weakly bound layers or chains. The middle principal value, 1.89, may be too high, since 99% of it is tunnelling between modes, which this method overestimates across weakly bound chains or molecules.", "The heat capacity is 2.77 MJ/(m³ K). In displacements as large as classical thermal motion's, the cubic forces are 25% of the harmonic ones. The strongest bonds set that figure, which says little of a loosely held atom. Over all the modes, most of which carry little heat, the phonons' widths are on average 92.4% of their frequencies, and would be 6.9% without four-phonon scattering. Four-phonon collisions make 88% of the scattering of those that carry the heat.", "Half of the heat is carried by phonons below 49 cm⁻¹, and nine tenths below 156, in a spectrum that reaches 3753 and whose widest gap runs from 1655 to 3416. Half is carried by free paths of over 0.29 nm, in modes that hold 1.3% of the heat capacity. Half is carried by phonons that are faster than 2.2 km/s, and half by those that live longer than 0.15 ps. These medians follow whichever modes still carry the heat, so more scattering can raise them.", "By frequency, in steps of 25 cm⁻¹ from zero, the shares of the heat are 19, 33, 15, 13, 5, 5, 2, 0, 3 and 1%, with 4% above 250. By branch, counted from the lowest at each wavevector, the first 6 carry 23, 23, 9, 7, 10 and 5%, and the other 66 together 24%.", "These are the 8 modes with the largest shares of the heat on this mesh of 270 wavevectors, each with its number of equivalent wavevectors, its frequency, speed and lifetime, and their joint share: branch 2 at q = (1/5, 0, 0), ×2, 20 cm⁻¹, 2.2 km/s, 2.4 ps, 5.9%; branch 1 at q = (0, 1/3, 0), ×2, 13 cm⁻¹, 1.7 km/s, 1.4 ps, 2.5%; branch 2 at q = (0, 0, 1/9), ×2, 21 cm⁻¹, 2.3 km/s, 0.88 ps, 2.4%; branch 3 at q = (0, 1/3, 0), ×2, 28 cm⁻¹, 3.1 km/s, 0.41 ps, 2.3%; branch 2 at q = (1/5, 1/3, 0), ×4, 31 cm⁻¹, 2.4 km/s, 0.40 ps, 2.0%; branch 5 at q = (2/5, 0, −1/9), ×2, 72 cm⁻¹, 3.6 km/s, 0.38 ps, 2.0%; branch 2 at q = (0, 1/3, 0), ×2, 23 cm⁻¹, 2.6 km/s, 0.50 ps, 2.0%; branch 1 at q = (1/5, 1/3, −1/9), ×4, 28 cm⁻¹, 2.5 km/s, 0.34 ps, 1.9%. The modes nearest Γ also stand for the longer waves that the mesh misses, so their shares, and those of the lowest frequencies, depend on the mesh. The four-phonon rates are sampled at random, so the lifetime and share of a mode that is scattered mostly that way can be far off.", "It would be 30% higher without four-phonon scattering, the same with one isotope of each element, and the same by relaxation times, which treat every collision as resisting the flow. Tunnelling between modes gives 98% of it, or 2.4 W/(m K), which is left out of the shares of the heat above. In grains of 100 nm, whose walls scatter every phonon, it is 2.41 W/(m K), or 100% as much. That includes 2.4 W/(m K) of tunnelling, which was calculated again with the walls' scattering added to the modes' widths. Of the heat in those grains, tunnelling aside, half is carried below 49 cm⁻¹ and nine tenths below 158, and the lowest three branches carry 54%. Tunnelling isn't calculated again for the mean values without four-phonon scattering and with one isotope of each element, but is held at 2.4 W/(m K).", "By the fitted force constants, the lowest optical mode at Γ is 24 cm⁻¹, with 71% of its kinetic energy on Br and 24% on O (21% on O2); and the lowest mode of the waves that double the cell, at q = (1/2, 1/2, 0), is 20 cm⁻¹, with 45% of its kinetic energy on Br, 37% on O (19% on O2 and 18% on O1) and 15% on Al. Under 40 cm⁻¹ the fit can be off by tens of cm⁻¹, and can hide a weak instability. A mode can be low because its atoms are heavy, so these shares needn't show which atom is held most loosely.", "At 600 K its phonons are strongly damped. Heat then also shifts their frequencies, which is left out, and can change the value by a third or more. The widths and the four-phonon share may be too high, and the conductivity too low, since the crystal has stiff bonds, with phonons up to 3753 cm⁻¹, and where such bonds swing, as in a molecular ion, this method can overstate four-phonon scattering. Hydrogen's zero-point motion is large, and its effect on the force constants is left out. In our test, r²SCAN gave LiH 1.5 times its measured conductivity, and NaH 3 times a pressed pellet's.", "In its harmonic spectrum, by frozen waves, a mode at Γ or on the zone's boundary is too soft, beside the calculation's noise, to be sure of its frequency or that it's real."]}, "run_times": {"this_property": ["Drawing of randomly displaced supercells: 4 s on 4 vCPUs (AMD EPYC).", "r²SCAN+rVV10 single point, 74 runs: from 4 s (96 atoms, 4 k-points) to 16 s (120 atoms, 9 k-points) on 16 vCPUs (AMD EPYC), summing to 11 min.", "r²SCAN DFPT permittivity and Born charges with their ground state (24 atoms, 45 k-points, further k-points of its own for the field's response): 10 s on 16 vCPUs (AMD EPYC).", "phono3py and FourPhonon, phonon Boltzmann transport with three-phonon scattering and randomly sampled four-phonon processes, after a fit of force constants to given forces (24 atoms, 270 three-phonon q-points): 8.2 min on 16 vCPUs (AMD EPYC).", "Together these used 5.2 vCPU-hours."]}}